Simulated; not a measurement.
{"material": "amorphous La₀.₈Sc₀.₂O₁.₅ on GaN", "family": "amorphous insulators on GaN and silicon carbide", "design": {"channel": "GaN", "host": "La", "guest": "Sc", "share": 0.2, "nitrogen": 0}, "what": "one cell of amorphous La₀.₈Sc₀.₂O₁.₅", "formula": "La32Sc8O60", "method": "Quenched from the melt with the learned potential PET-MAD, which also gave the vibrations, and relaxed with its cell in r²SCAN (our DFT code). The gap with vibrations is from one snapshot, so its difference from the gap at rest is noisy. A gap is at Γ. It passes over one filled level for every 20 anions, and up to as many empty ones that are spread over fewer than ten atoms. The optical permittivity is from r²SCAN in VASP.", "check_against_measurements": {"summary": "Barriers for holes were compared with 18 photoemission values from three groups, mostly of simple oxides on GaN. A change of insulator within one group's values was 0.63 eV off, against 1.03 eV for predicting no change, but among the metal oxides alone it was hardly better than predicting no change. Barriers for electrons failed the same check (1.6 eV off, no better than no change), and oxynitrides, the interface's own dipole and the other properties are unchecked.", "properties": {"barrier for holes": {"bar": "missed, with an error in a change of 0.63 eV, where 0.5 was allowed and predicting no change gives 1.03", "least_change_taken_as_resolved": "0.65 eV"}}, "failed": {"barrier for electrons": "an error in a change of 1.63 eV, against a bar of 0.50 and 1.60 for predicting no change"}}, "known_limit": "Against 12 measured cases on GaN and SiC, ten of this method's conduction edges were within about 0.8 eV, as often high as low. MgO's was about 3 eV too low, and that of an oxide of Al and Ti 1.5 eV too high. So a change in the barrier for electrons between insulators was no better than predicting none.", "caveats": ["By our own rule, a cell is partly crystallised if its cations' strongest Bragg peak is over half a perfect crystal's. Glassy ones have 0.15 to 0.4 of it, and some lie between.", "The hybrid's gaps of these glasses can miss those of real films by about 2 eV either way. Silica's is 9.9 eV against a measured 8.9 (Afanas'ev and Stesmans, 2000), and MgO's barriers on GaN are 2.3 eV for holes and 0.1 for electrons, against a measured 1.2 and 2.8 (Supardan and colleagues, 2019)."], "quench_ps": 13.8, "partly_crystallised": false, "density_g_cm3": 5.762, "optical_permittivity_zz": 4.273, "gap_ev": {"r2scan": 3.969, "hse06": 5.018, "dielectric_dependent_pbe0": 5.615, "dielectric_dependent_pbe0_with_vibrations": 5.425}, "cations": {"La": {"anions_around": 6.312, "median_bond_angstrom": 2.458}, "Sc": {"anions_around": 5.375, "median_bond_angstrom": 2.096}}, "largest_force_left_ev_angstrom": 0.033, "structure_from_learned_potential": {"lattice_angstrom": [[11.816, 0.0, 0.0], [0.0, 11.816, 0.0], [0.0, 0.0, 11.816]], "sites_fractional": [["La", 0.1604, 0.86, 0.2851], ["La", 0.2077, 0.5366, 0.3682], ["La", 0.6884, 0.9883, 0.8423], ["La", 0.995, 0.716, 0.5234], ["La", 0.0118, 0.5381, 0.8699], ["O", 0.5186, 0.0167, 0.9445], ["O", 0.9672, 0.884, 0.652], ["La", 0.2145, 0.698, 0.0145], ["O", 0.8099, 0.6691, 0.204], ["O", 0.9551, 0.0181, 0.4465], ["O", 0.3923, 0.6682, 0.6508], ["O", 0.793, 0.1644, 0.9393], ["O", 0.466, 0.8965, 0.7077], ["La", 0.7544, 0.3499, 0.0304], ["O", 0.6128, 0.8022, 0.8982], ["O", 0.6216, 0.3773, 0.4433], ["O", 0.9045, 0.2323, 0.1778], ["O", 0.6826, 0.5287, 0.9451], ["La", 0.2978, 0.2552, 0.54], ["O", 0.0785, 0.0172, 0.1779], ["Sc", 0.5663, 0.0113, 0.5841], ["O", 0.644, 0.636, 0.4342], ["La", 0.0179, 0.3997, 0.5726], ["O", 0.5463, 0.1564, 0.2478], ["La", 0.0028, 0.8453, 0.841], ["O", 0.865, 0.6716, 0.8365], ["La", 0.7457, 0.5326, 0.7605], ["La", 0.0166, 0.1692, 0.3419], ["O", 0.0394, 0.5737, 0.6652], ["O", 0.1397, 0.7062, 0.8344], ["O", 0.9746, 0.5418, 0.4293], ["O", 0.379, 0.4314, 0.8078], ["O", 0.1105, 0.2167, 0.5156], ["Sc", 0.0159, 0.3496, 0.1285], ["O", 0.4078, 0.5447, 0.3842], ["La", 0.8002, 0.4872, 0.3357], ["La", 0.4998, 0.2719, 0.7801], ["Sc", 0.6601, 0.7718, 0.5482], ["O", 0.1872, 0.7203, 0.4603], ["O", 0.3774, 0.351, 0.1109], ["La", 0.729, 0.1772, 0.306], ["O", 0.1957, 0.5104, 0.9491], ["O", 0.6207, 0.8099, 0.1604], ["O", 0.8385, 0.9006, 0.9513], ["O", 0.8671, 0.2959, 0.429], ["La", 0.5214, 0.5225, 0.5498], ["La", 0.2306, 0.3157, 0.8967], ["La", 0.7604, 0.7178, 0.0102], ["O", 0.1415, 0.2426, 0.0685], ["O", 0.3733, 0.8494, 0.2441], ["La", 0.9102, 0.0517, 0.0668], ["O", 0.4275, 0.0871, 0.5234], ["O", 0.0604, 0.0537, 0.9137], ["La", 0.4082, 0.041, 0.3359], ["O", 0.3485, 0.2717, 0.3498], ["O", 0.8117, 0.8096, 0.4875], ["O", 0.6104, 0.3984, 0.6835], ["O", 0.3189, 0.1931, 0.7277], ["O", 0.8564, 0.3732, 0.7011], ["La", 0.793, 0.842, 0.2943], ["La", 0.4738, 0.5031, 0.9858], ["Sc", 0.5028, 0.7442, 0.7758], ["O", 0.4081, 0.6919, 0.9163], ["O", 0.2217, 0.9768, 0.4334], ["O", 0.3082, 0.1068, 0.1778], ["O", 0.8788, 0.1127, 0.6682], ["La", 0.5073, 0.707, 0.295], ["La", 0.332, 0.8355, 0.5513], ["La", 0.4792, 0.1684, 0.0633], ["Sc", 0.9846, 0.6478, 0.1909], ["O", 0.9832, 0.7807, 0.3095], ["O", 0.6106, 0.1298, 0.7042], ["O", 0.6928, 0.3621, 0.2125], ["O", 0.0048, 0.6992, 0.0319], ["O", 0.7006, 0.0748, 0.4853], ["O", 0.266, 0.9095, 0.9956], ["O", 0.2288, 0.446, 0.5522], ["O", 0.1637, 0.6549, 0.2108], ["O", 0.5088, 0.5638, 0.1622], ["La", 0.9474, 0.2183, 0.8199], ["La", 0.5017, 0.389, 0.279], ["La", 0.3329, 0.0067, 0.8147], ["Sc", 0.1911, 0.0625, 0.0494], ["O", 0.9425, 0.3719, 0.9658], ["O", 0.9326, 0.4842, 0.1834], ["O", 0.6211, 0.6592, 0.6749], ["O", 0.3185, 0.1472, 0.9519], ["O", 0.5342, 0.8612, 0.4696], ["O", 0.5653, 0.315, 0.9602], ["La", 0.472, 0.8516, 0.0421], ["La", 0.2447, 0.5646, 0.7224], ["O", 0.7959, 0.0194, 0.219], ["La", 0.0927, 0.029, 0.5899], ["Sc", 0.8329, 0.9753, 0.5672], ["La", 0.7342, 0.2589, 0.585], ["Sc", 0.2575, 0.271, 0.2005], ["O", 0.1229, 0.3487, 0.2735], ["O", 0.2174, 0.9167, 0.6853], ["O", 0.0911, 0.3542, 0.7667], ["O", 0.6962, 0.9088, 0.6555]]}, "structure_after_r2scan": {"lattice_angstrom": [[11.949, 0.126, -0.458], [0.126, 11.417, 0.077], [-0.458, 0.077, 12.196]], "sites_fractional": [["La", 0.1533, 0.8511, 0.2935], ["La", 0.2041, 0.5241, 0.3794], ["La", 0.6866, 0.9873, 0.8354], ["La", 0.0049, 0.7202, 0.5201], ["La", 0.0198, 0.5332, 0.8522], ["O", 0.5248, 0.024, 0.9283], ["O", 0.973, 0.8919, 0.6381], ["La", 0.214, 0.686, 0.0316], ["O", 0.7999, 0.6875, 0.1804], ["O", 0.9255, 0.0695, 0.4388], ["O", 0.3922, 0.6829, 0.6409], ["O", 0.7915, 0.1662, 0.9445], ["O", 0.4751, 0.9074, 0.7046], ["La", 0.758, 0.3529, 0.0481], ["O", 0.6216, 0.7963, 0.8944], ["O", 0.5363, 0.3314, 0.4845], ["O", 0.9219, 0.229, 0.1836], ["O", 0.6796, 0.5286, 0.9578], ["La", 0.3276, 0.2441, 0.5317], ["O", 0.094, 0.0125, 0.1723], ["Sc", 0.568, 0.0006, 0.5834], ["O", 0.6494, 0.626, 0.4181], ["La", 0.0013, 0.3909, 0.5772], ["O", 0.5716, 0.1653, 0.2514], ["La", 0.006, 0.8552, 0.8292], ["O", 0.8703, 0.6634, 0.8237], ["La", 0.731, 0.5212, 0.774], ["La", 0.0662, 0.1529, 0.3339], ["O", 0.0633, 0.5675, 0.6604], ["O", 0.1384, 0.7099, 0.8451], ["O", 0.9901, 0.534, 0.4315], ["O", 0.3803, 0.4273, 0.8302], ["O", 0.1235, 0.2421, 0.5054], ["Sc", 0.0225, 0.3523, 0.1259], ["O", 0.4025, 0.5369, 0.3652], ["La", 0.8074, 0.5035, 0.3336], ["La", 0.5017, 0.2639, 0.7942], ["Sc", 0.6725, 0.7568, 0.5405], ["O", 0.1839, 0.7176, 0.4626], ["O", 0.3934, 0.3483, 0.1206], ["La", 0.7651, 0.1726, 0.3191], ["O", 0.1996, 0.5029, 0.9532], ["O", 0.5592, 0.8714, 0.203], ["O", 0.8482, 0.9044, 0.9368], ["O", 0.8253, 0.336, 0.4495], ["La", 0.4894, 0.5193, 0.5527], ["La", 0.2311, 0.3065, 0.8913], ["La", 0.7894, 0.7137, 0.9882], ["O", 0.1451, 0.2399, 0.0613], ["O", 0.3469, 0.8497, 0.3338], ["La", 0.9159, 0.0456, 0.0691], ["O", 0.4165, 0.0546, 0.5094], ["O", 0.0643, 0.0428, 0.915], ["La", 0.4479, 0.0306, 0.3244], ["O", 0.3487, 0.2472, 0.3415], ["O", 0.814, 0.8132, 0.4797], ["O", 0.5973, 0.3965, 0.6972], ["O", 0.3266, 0.184, 0.7257], ["O", 0.8491, 0.3816, 0.7048], ["La", 0.7739, 0.843, 0.2903], ["La", 0.4713, 0.5032, 0.989], ["Sc", 0.5122, 0.7449, 0.759], ["O", 0.4121, 0.6829, 0.8745], ["O", 0.1639, 0.995, 0.4369], ["O", 0.3254, 0.0951, 0.1708], ["O", 0.8754, 0.1172, 0.6701], ["La", 0.4849, 0.7122, 0.3026], ["La", 0.3267, 0.8579, 0.5384], ["La", 0.4915, 0.1548, 0.0679], ["Sc", 0.9809, 0.6513, 0.1891], ["O", 0.972, 0.7779, 0.311], ["O", 0.606, 0.1302, 0.6965], ["O", 0.6955, 0.3755, 0.2285], ["O", 0.0021, 0.7001, 0.0353], ["O", 0.6878, 0.0757, 0.4818], ["O", 0.2819, 0.8922, 0.0053], ["O", 0.3026, 0.452, 0.5639], ["O", 0.1555, 0.6489, 0.2197], ["O", 0.4293, 0.657, 0.1141], ["La", 0.9346, 0.2179, 0.8298], ["La", 0.5074, 0.3639, 0.2995], ["La", 0.3367, 0.9978, 0.8139], ["Sc", 0.202, 0.0502, 0.0466], ["O", 0.9342, 0.3814, 0.9656], ["O", 0.9276, 0.4851, 0.1817], ["O", 0.6216, 0.6529, 0.6652], ["O", 0.3198, 0.1365, 0.9535], ["O", 0.5445, 0.85, 0.4739], ["O", 0.5685, 0.3092, 0.9749], ["La", 0.4814, 0.8313, 0.0257], ["La", 0.2649, 0.5854, 0.7352], ["O", 0.798, 0.0137, 0.2035], ["La", 0.0823, 0.0568, 0.598], ["Sc", 0.8292, 0.9809, 0.5611], ["La", 0.7118, 0.2631, 0.59], ["Sc", 0.2697, 0.2666, 0.1882], ["O", 0.1388, 0.3501, 0.2591], ["O", 0.2148, 0.9289, 0.6773], ["O", 0.0801, 0.3309, 0.7663], ["O", 0.7066, 0.9026, 0.6511]]}, "run_times": ["r²SCAN and HSE06 on the channel's crystal in our DFT code (4 atoms): 11 s on 16 vCPUs (Intel Xeon).", "melt, quench and vibrations of the glass with PET-MAD, 6 runs (100 atoms): 1,864 to 2,225 s each on 4 vCPUs (AMD EPYC).", "r²SCAN relaxation of the glass in our DFT code, 6 runs (100 atoms): 293 to 573 s each on 16 vCPUs (AMD EPYC, Intel Xeon).", "levels of the glass in our DFT code, once with HSE06 and twice with dielectric-dependent PBE0, 6 runs (100 atoms): 297 to 589 s each on 16 vCPUs (AMD EPYC, Intel Xeon).", "melt and quench of the insulator on the channel with PET-MAD, 10 runs (277 atoms): 613 to 1,543 s each on 16 vCPUs (AMD EPYC, Intel Xeon).", "r²SCAN relaxation of the stack in our DFT code, 10 runs (367 atoms): 450 to 1,700 s each on 16 vCPUs (AMD EPYC, Intel Xeon)."]}